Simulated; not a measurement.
{"material": "amorphous Ge₀.₆Si₀.₄O₂ on InGaP₂", "family": "amorphous insulators on silicon, germanium and other cubic channels", "design": {"channel": "InGaP2", "host": "Ge", "guest": "Si", "share": 0.4, "nitrogen": 0}, "what": "one periodic stack of amorphous Ge₀.₆Si₀.₄O₂ and InGaP₂(001), with two interfaces", "formula": "Ga24In24Ge30O112P40Si20", "method": "A stack is periodic, with two abrupt interfaces on InGaP₂(001), and has no native oxide, interlayer, hydrogen or fixed charge. Both of the channel's faces end in Ga and In. The insulator has just enough extra anions to take the electrons of the faces' cut bonds. The channel is an unstrained, ordered cell of eight atoms, and not a random alloy. The insulator was melted and quenched between the faces by the learned potential PET-MAD, with every mass set to 25 u, under restraints that keep the channel whole, its back bonds free of anions, the anions apart and the film unpolarised. Then r²SCAN relaxed it for up to about eight steps at one k-point, with the channel's inner planes held, and lined up the two sides by the potentials at their atoms. The insulator's edges are medians over 6 cells of the glass alone, which PET-MAD quenched and r²SCAN relaxed. They are from PBE0 with 1/ε∞ of exact exchange, in one snapshot of PET-MAD's zero-point and 300 K vibrations. The channel's edges are HSE06's at r²SCAN's lattice, with the valence edge raised as spin–orbit coupling raises r²SCAN's. The code is our DFT code, but for the channel's lattice and spin–orbit shift and the glass's ε∞, which are VASP's.", "check_against_measurements": {"summary": "This method failed its check, against internal photoemission from one group on 12 channels and photoemission from seven groups on silicon. Between channels, a change in the insulator's conduction edge over the channel's valence edge was 0.68 eV off (root mean square), where 0.5 was allowed and predicting no change gives 0.70. A change of insulator was 0.69 eV off for electrons, against 0.64, and 0.87 for holes, against 0.92. Without silica, both were about twice as far off as predicting no change. Against internal photoemission, the conduction edges of insulators other than silica lay 0.5 eV too low on silicon, on average, and 0.5 eV too high on germanium. Barriers for holes were 0.7 eV too high on average, and Al₂O₃'s and HfO₂'s on silicon 0.9 to 2.3 eV too high. Nine of the alloy channels weren't compared, SiGe among them. The channel's gap, which the barrier for electrons subtracts, is unchecked, as are the density, the permittivity and the bonds.", "properties": {}}, "caveats": ["The potential feels no long-range field, and it sets where the ions near the interface end up, and so the interface's dipole. Melting eight pairs again in r²SCAN moved their mean barriers by up to 0.7 eV, and the standard errors leave that out.", "A stack has a gap if r²SCAN gives it over 0.3 eV at its one k-point. The others are averaged in, and the mean is unsound if they are the majority.", "By our own rule, a cell is partly crystallised if its cations' strongest Bragg peak is over half a perfect crystal's. Glassy ones have 0.15 to 0.4 of it, and some lie between.", "The hybrid's gaps of these glasses can miss those of real films by about 2 eV either way. Silica's is 9.9 eV against a measured 8.9 (Afanas'ev and Stesmans, 2000)."], "this_stack": {"electron_barrier_ev": 1.826, "hole_barrier_ev": 4.235, "r2scan_gap_at_one_k_point_ev": 0.422}, "mean_of_all_stacks": {"electron_barrier_ev": 2.115, "hole_barrier_ev": 3.945, "percent_with_a_gap": 50.0}, "partly_crystallised": false, "strongest_bragg_peak_of_the_cations": 0.173, "mean_atom_of_the_channel_faces": {"bonds_to_insulator_anions": 2.25, "bonds_to_insulator_cations": 0.062, "bonds_along_the_face": 0.0, "share_with_under_four_bonds": 0.125}, "largest_force_left_ev_angstrom": 0.414, "quench_ps": 13.8, "structure_from_learned_potential": {"lattice_angstrom": [[11.355, 0.0, 0.0], [0.0, 11.355, 0.0], [0.0, 0.0, 34.152]], "sites_fractional": [["Ga", 0.0121, 0.0021, 0.416], ["In", 0.2296, 0.2543, 0.4216], ["Ga", 0.0019, 0.4884, 0.4311], ["In", 0.2743, 0.7798, 0.4199], ["Ga", 0.509, 0.0072, 0.4018], ["In", 0.7229, 0.2296, 0.419], ["Ga", 0.5197, 0.5296, 0.4188], ["In", 0.7455, 0.7647, 0.4192], ["P", 0.1136, 0.3817, 0.3738], ["P", 0.379, 0.1406, 0.3729], ["P", 0.1172, 0.8719, 0.3746], ["P", 0.3966, 0.6434, 0.3751], ["P", 0.6133, 0.3798, 0.3781], ["P", 0.8886, 0.1329, 0.3783], ["P", 0.6292, 0.8787, 0.3674], ["P", 0.8937, 0.6329, 0.3812], ["Ga", 0.0055, 0.2564, 0.3336], ["In", 0.2506, 0.0031, 0.3329], ["Ga", 0.9989, 0.7474, 0.3342], ["In", 0.2558, 0.5053, 0.3356], ["Ga", 0.5001, 0.2555, 0.3325], ["In", 0.7644, 0.0113, 0.3314], ["Ga", 0.5047, 0.7559, 0.3304], ["In", 0.7584, 0.5075, 0.3367], ["P", 0.1144, 0.125, 0.2909], ["P", 0.3856, 0.375, 0.2909], ["P", 0.1144, 0.625, 0.2909], ["P", 0.3856, 0.875, 0.2909], ["P", 0.6144, 0.125, 0.2909], ["P", 0.8856, 0.375, 0.2909], ["P", 0.6144, 0.625, 0.2909], ["P", 0.8856, 0.875, 0.2909], ["Ga", 0.0, 0.0, 0.2494], ["In", 0.25, 0.25, 0.2494], ["Ga", 0.0, 0.5, 0.2494], ["In", 0.25, 0.75, 0.2494], ["Ga", 0.5, 0.0, 0.2494], ["In", 0.75, 0.25, 0.2494], ["Ga", 0.5, 0.5, 0.2494], ["In", 0.75, 0.75, 0.2494], ["P", 0.1144, 0.375, 0.2078], ["P", 0.3856, 0.125, 0.2078], ["P", 0.1144, 0.875, 0.2078], ["P", 0.3856, 0.625, 0.2078], ["P", 0.6144, 0.375, 0.2078], ["P", 0.8856, 0.125, 0.2078], ["P", 0.6144, 0.875, 0.2078], ["P", 0.8856, 0.625, 0.2078], ["Ga", 0.0, 0.25, 0.1662], ["In", 0.25, 0.0, 0.1662], ["Ga", 0.0, 0.75, 0.1662], ["In", 0.25, 0.5, 0.1662], ["Ga", 0.5, 0.25, 0.1662], ["In", 0.75, 0.0, 0.1662], ["Ga", 0.5, 0.75, 0.1662], ["In", 0.75, 0.5, 0.1662], ["P", 0.1144, 0.125, 0.1247], ["P", 0.3856, 0.375, 0.1247], ["P", 0.1144, 0.625, 0.1247], ["P", 0.3856, 0.875, 0.1247], ["P", 0.6144, 0.125, 0.1247], ["P", 0.8856, 0.375, 0.1247], ["P", 0.6144, 0.625, 0.1247], ["P", 0.8856, 0.875, 0.1247], ["Ga", 0.0017, 0.0025, 0.084], ["In", 0.2498, 0.2513, 0.0794], ["Ga", 0.0009, 0.5014, 0.0864], ["In", 0.2523, 0.7464, 0.084], ["Ga", 0.4974, 0.0066, 0.0868], ["In", 0.7484, 0.2486, 0.0817], ["Ga", 0.4996, 0.4944, 0.0839], ["In", 0.7551, 0.7459, 0.0835], ["P", 0.1141, 0.3994, 0.0404], ["P", 0.3955, 0.1201, 0.042], ["P", 0.1225, 0.8835, 0.0453], ["P", 0.3893, 0.6197, 0.0416], ["P", 0.609, 0.3721, 0.0418], ["P", 0.8937, 0.1345, 0.0374], ["P", 0.6206, 0.8915, 0.0493], ["P", 0.8887, 0.612, 0.0445], ["Ga", 0.9821, 0.2935, 0.0], ["In", 0.2953, 0.9654, 0.0031], ["Ga", 0.006, 0.7514, 0.0109], ["In", 0.2324, 0.5432, 0.9945], ["Ga", 0.495, 0.2551, 0.996], ["In", 0.7694, 0.9819, 0.0043], ["Ga", 0.5082, 0.7638, 0.0112], ["In", 0.7325, 0.5087, 0.9998], ["Si", 0.9338, 0.2695, 0.4828], ["O", 0.1494, 0.3104, 0.7038], ["O", 0.617, 0.3896, 0.7062], ["O", 0.9485, 0.129, 0.4899], ["O", 0.8705, 0.8269, 0.9907], ["O", 0.4455, 0.2539, 0.7924], ["Ge", 0.2445, 0.0277, 0.4723], ["O", 0.0809, 0.0126, 0.8806], ["Ge", 0.8012, 0.1988, 0.6363], ["O", 0.4231, 0.6244, 0.5621], ["O", 0.9852, 0.323, 0.4432], ["Si", 0.6315, 0.1924, 0.9106], ["Si", 0.5797, 0.556, 0.8024], ["O", 0.7763, 0.5469, 0.5888], ["O", 0.7691, 0.2378, 0.9103], ["O", 0.8849, 0.7068, 0.7925], ["O", 0.4616, 0.8038, 0.8696], ["Ge", 0.5419, 0.8407, 0.6008], ["O", 0.9534, 0.5758, 0.8506], ["Si", 0.2763, 0.3616, 0.6083], ["Si", 0.9042, 0.7993, 0.7567], ["Ge", 0.1989, 0.4141, 0.7368], ["Ge", 0.5855, 0.5274, 0.9184], ["Ge", 0.7605, 0.7432, 0.9622], ["Ge", 0.6915, 0.0502, 0.5601], ["Ge", 0.2448, 0.8362, 0.5877], ["O", 0.1005, 0.5277, 0.7457], ["Ge", 0.0207, 0.0598, 0.6655], ["O", 0.2358, 0.2091, 0.9094], ["O", 0.8685, 0.5206, 0.463], ["O", 0.7844, 0.1084, 0.5958], ["O", 0.6023, 0.0931, 0.4397], ["Si", 0.435, 0.1648, 0.7546], ["O", 0.135, 0.7575, 0.6139], ["O", 0.454, 0.5901, 0.7833], ["Ge", 0.0408, 0.4628, 0.8682], ["O", 0.008, 0.1627, 0.7871], ["O", 0.4954, 0.98, 0.5061], ["O", 0.7079, 0.8867, 0.9455], ["O", 0.4935, 0.6728, 0.7065], ["O", 0.6899, 0.8486, 0.8683], ["O", 0.8813, 0.7713, 0.584], ["O", 0.6544, 0.605, 0.4438], ["Si", 0.0394, 0.3033, 0.5642], ["O", 0.5365, 0.2811, 0.483], ["Ge", 0.7676, 0.6829, 0.5639], ["O", 0.0328, 0.7703, 0.7365], ["Ge", 0.1348, 0.6743, 0.7569], ["O", 0.1929, 0.9813, 0.5895], ["Ge", 0.8236, 0.3781, 0.9222], ["O", 0.9488, 0.3818, 0.59], ["O", 0.0275, 0.8219, 0.9234], ["O", 0.7755, 0.9649, 0.5277], ["O", 0.7647, 0.3478, 0.6307], ["O", 0.3416, 0.1952, 0.7195], ["O", 0.866, 0.9711, 0.8973], ["O", 0.6844, 0.5362, 0.7718], ["O", 0.3363, 0.4709, 0.724], ["O", 0.0545, 0.324, 0.8455], ["O", 0.9149, 0.9218, 0.4529], ["O", 0.6239, 0.1554, 0.5291], ["O", 0.9504, 0.187, 0.6496], ["Ge", 0.7389, 0.4488, 0.7335], ["Si", 0.1626, 0.812, 0.9395], ["Ge", 0.6676, 0.2419, 0.7141], ["O", 0.9099, 0.9287, 0.7778], ["O", 0.3376, 0.3532, 0.8568], ["O", 0.85, 0.367, 0.9745], ["Ge", 0.5142, 0.124, 0.4836], ["O", 0.4374, 0.8886, 0.4323], ["Ge", 0.3924, 0.6095, 0.7369], ["O", 0.2193, 0.1278, 0.8302], ["O", 0.103, 0.2446, 0.9688], ["O", 0.5805, 0.1994, 0.9548], ["Ge", 0.2148, 0.0834, 0.8831], ["O", 0.7772, 0.6626, 0.5135], ["O", 0.0143, 0.937, 0.5328], ["O", 0.1424, 0.7042, 0.9734], ["O", 0.9593, 0.0416, 0.7124], ["O", 0.9452, 0.6885, 0.6585], ["Ge", 0.9039, 0.9832, 0.4998], ["O", 0.5811, 0.9837, 0.5884], ["O", 0.6956, 0.6181, 0.6731], ["Si", 0.5653, 0.6689, 0.6652], ["O", 0.7136, 0.1526, 0.6759], ["Ge", 0.0091, 0.0323, 0.7593], ["O", 0.1723, 0.3365, 0.5775], ["O", 0.142, 0.09, 0.4377], ["O", 0.2867, 0.2659, 0.6438], ["O", 0.7848, 0.2752, 0.4777], ["O", 0.1546, 0.9788, 0.7646], ["O", 0.5064, 0.5759, 0.6358], ["O", 0.1695, 0.0913, 0.6766], ["Si", 0.8072, 0.4083, 0.5892], ["O", 0.4365, 0.5374, 0.9], ["O", 0.4018, 0.8365, 0.9819], ["O", 0.3901, 0.503, 0.4474], ["O", 0.4086, 0.3771, 0.5882], ["O", 0.6643, 0.8392, 0.4668], ["O", 0.2434, 0.4237, 0.9392], ["O", 0.5797, 0.8023, 0.649], ["O", 0.5768, 0.4721, 0.9648], ["Si", 0.3336, 0.8598, 0.8732], ["Si", 0.9832, 0.6954, 0.8264], ["Si", 0.9883, 0.9051, 0.8873], ["O", 0.6593, 0.4676, 0.5027], ["O", 0.3403, 0.2657, 0.979], ["Si", 0.24, 0.2133, 0.6847], ["O", 0.4402, 0.732, 0.4947], ["O", 0.2562, 0.7728, 0.5419], ["O", 0.969, 0.4128, 0.9101], ["Ge", 0.4076, 0.5298, 0.6009], ["O", 0.3873, 0.8315, 0.6081], ["O", 0.6437, 0.0543, 0.8992], ["Si", 0.2601, 0.4907, 0.4666], ["O", 0.7445, 0.3301, 0.5558], ["O", 0.5641, 0.4405, 0.8302], ["Si", 0.744, 0.5604, 0.4806], ["O", 0.0316, 0.1615, 0.5718], ["O", 0.6141, 0.6612, 0.8325], ["O", 0.978, 0.9362, 0.6391], ["O", 0.1148, 0.6857, 0.8079], ["O", 0.6153, 0.6795, 0.911], ["Ge", 0.1096, 0.0439, 0.5516], ["O", 0.3392, 0.9964, 0.8894], ["O", 0.2774, 0.7114, 0.7438], ["O", 0.2272, 0.8778, 0.4689], ["O", 0.2691, 0.4999, 0.6242], ["O", 0.5456, 0.2478, 0.877], ["O", 0.8259, 0.6104, 0.9534], ["O", 0.3666, 0.1213, 0.4617], ["O", 0.8072, 0.7784, 0.7232], ["O", 0.5656, 0.15, 0.7374], ["Si", 0.3466, 0.6737, 0.5251], ["O", 0.7795, 0.3005, 0.7461], ["Ge", 0.119, 0.2462, 0.8079], ["O", 0.6298, 0.75, 0.571], ["Ge", 0.5172, 0.8543, 0.4761], ["Ge", 0.8316, 0.6592, 0.6905], ["O", 0.2122, 0.3341, 0.7815], ["O", 0.9765, 0.8157, 0.8515], ["O", 0.2326, 0.3528, 0.4715], ["Ge", 0.3067, 0.4622, 0.8911], ["O", 0.6484, 0.6938, 0.9944], ["O", 0.1493, 0.5569, 0.4437], ["Si", 0.7277, 0.9431, 0.9007], ["Si", 0.5914, 0.7459, 0.8689], ["Ge", 0.4772, 0.3182, 0.8372], ["O", 0.2506, 0.7814, 0.9023], ["O", 0.191, 0.9419, 0.9552], ["O", 0.1786, 0.5318, 0.8749], ["Ge", 0.2661, 0.9979, 0.7975], ["O", 0.2761, 0.8791, 0.8293], ["O", 0.2718, 0.5657, 0.5077], ["O", 0.7138, 0.4616, 0.8984], ["O", 0.8611, 0.528, 0.7168], ["O", 0.2129, 0.0908, 0.5179], ["Si", 0.2285, 0.2787, 0.9512], ["Ge", 0.9853, 0.7896, 0.6216], ["O", 0.9969, 0.3324, 0.5199], ["O", 0.3954, 0.0391, 0.7755], ["Ge", 0.6651, 0.3145, 0.5117]]}, "structure_after_r2scan": {"lattice_angstrom": [[11.355, 0.0, 0.0], [0.0, 11.355, 0.0], [0.0, 0.0, 34.152]], "sites_fractional": [["Ga", 0.003, 0.9931, 0.4137], ["In", 0.2305, 0.2392, 0.4184], ["Ga", 0.9963, 0.473, 0.4275], ["In", 0.2645, 0.766, 0.4185], ["Ga", 0.5052, 0.9937, 0.4002], ["In", 0.7139, 0.2162, 0.4174], ["Ga", 0.5139, 0.5187, 0.4165], ["In", 0.7484, 0.7583, 0.4192], ["P", 0.1117, 0.3721, 0.3725], ["P", 0.3799, 0.1329, 0.3716], ["P", 0.1126, 0.8635, 0.3731], ["P", 0.3936, 0.6375, 0.374], ["P", 0.6115, 0.3715, 0.3766], ["P", 0.8835, 0.128, 0.3769], ["P", 0.6301, 0.8689, 0.3667], ["P", 0.8932, 0.6276, 0.3803], ["Ga", 0.0013, 0.2515, 0.3328], ["In", 0.2462, 0.9979, 0.333], ["Ga", 0.9948, 0.7427, 0.3331], ["In", 0.2523, 0.5011, 0.3355], ["Ga", 0.4989, 0.2524, 0.3318], ["In", 0.76, 0.0068, 0.3309], ["Ga", 0.5018, 0.7524, 0.3301], ["In", 0.7559, 0.504, 0.3369], ["P", 0.1144, 0.125, 0.2909], ["P", 0.3856, 0.375, 0.2909], ["P", 0.1144, 0.625, 0.2909], ["P", 0.3856, 0.875, 0.2909], ["P", 0.6144, 0.125, 0.2909], ["P", 0.8856, 0.375, 0.2909], ["P", 0.6144, 0.625, 0.2909], ["P", 0.8856, 0.875, 0.2909], ["Ga", 0.0, 0.0, 0.2494], ["In", 0.25, 0.25, 0.2494], ["Ga", 0.0, 0.5, 0.2494], ["In", 0.25, 0.75, 0.2494], ["Ga", 0.5, 0.0, 0.2494], ["In", 0.75, 0.25, 0.2494], ["Ga", 0.5, 0.5, 0.2494], ["In", 0.75, 0.75, 0.2494], ["P", 0.1144, 0.375, 0.2078], ["P", 0.3856, 0.125, 0.2078], ["P", 0.1144, 0.875, 0.2078], ["P", 0.3856, 0.625, 0.2078], ["P", 0.6144, 0.375, 0.2078], ["P", 0.8856, 0.125, 0.2078], ["P", 0.6144, 0.875, 0.2078], ["P", 0.8856, 0.625, 0.2078], ["Ga", 0.0, 0.25, 0.1662], ["In", 0.25, 0.0, 0.1662], ["Ga", 0.0, 0.75, 0.1662], ["In", 0.25, 0.5, 0.1662], ["Ga", 0.5, 0.25, 0.1662], ["In", 0.75, 0.0, 0.1662], ["Ga", 0.5, 0.75, 0.1662], ["In", 0.75, 0.5, 0.1662], ["P", 0.1144, 0.125, 0.1247], ["P", 0.3856, 0.375, 0.1247], ["P", 0.1144, 0.625, 0.1247], ["P", 0.3856, 0.875, 0.1247], ["P", 0.6144, 0.125, 0.1247], ["P", 0.8856, 0.375, 0.1247], ["P", 0.6144, 0.625, 0.1247], ["P", 0.8856, 0.875, 0.1247], ["Ga", 0.0027, 0.0013, 0.0839], ["In", 0.2533, 0.2459, 0.0791], ["Ga", 0.0005, 0.5002, 0.0861], ["In", 0.2517, 0.7465, 0.0839], ["Ga", 0.4955, 0.0083, 0.0846], ["In", 0.7491, 0.247, 0.0823], ["Ga", 0.5013, 0.4929, 0.0836], ["In", 0.7554, 0.7443, 0.0836], ["P", 0.1064, 0.3876, 0.0399], ["P", 0.397, 0.1228, 0.0372], ["P", 0.1206, 0.8809, 0.0425], ["P", 0.3874, 0.6168, 0.041], ["P", 0.6087, 0.3674, 0.0409], ["P", 0.8903, 0.1278, 0.0375], ["P", 0.6147, 0.8829, 0.047], ["P", 0.8853, 0.6065, 0.0432], ["Ga", 0.9755, 0.2807, 0.9982], ["In", 0.2964, 0.9557, 0.0025], ["Ga", 0.0041, 0.7428, 0.0104], ["In", 0.2341, 0.5219, 0.9968], ["Ga", 0.4943, 0.2777, 0.9877], ["In", 0.768, 0.973, 0.0047], ["Ga", 0.5038, 0.7561, 0.0073], ["In", 0.7298, 0.4975, 0.9976], ["Si", 0.9259, 0.2489, 0.4787], ["O", 0.1377, 0.2843, 0.6969], ["O", 0.6031, 0.3609, 0.7014], ["O", 0.9403, 0.106, 0.4812], ["O", 0.8674, 0.8181, 0.9891], ["O", 0.4279, 0.2245, 0.786], ["Ge", 0.2362, 0.0143, 0.4701], ["O", 0.075, 0.9921, 0.8784], ["Ge", 0.7887, 0.1747, 0.6334], ["O", 0.4163, 0.5991, 0.5584], ["O", 0.9721, 0.3077, 0.4393], ["Si", 0.6195, 0.1685, 0.9052], ["Si", 0.5614, 0.5266, 0.7985], ["O", 0.7706, 0.5235, 0.5851], ["O", 0.758, 0.2131, 0.9063], ["O", 0.8763, 0.6866, 0.7893], ["O", 0.4377, 0.7644, 0.8615], ["Ge", 0.5304, 0.8151, 0.5981], ["O", 0.943, 0.5496, 0.845], ["Si", 0.2694, 0.3309, 0.6035], ["Si", 0.8909, 0.7775, 0.753], ["Ge", 0.1811, 0.3909, 0.7301], ["Ge", 0.5605, 0.4979, 0.9169], ["Ge", 0.7609, 0.7298, 0.962], ["Ge", 0.6761, 0.0297, 0.5571], ["Ge", 0.2322, 0.8083, 0.5843], ["O", 0.0848, 0.5098, 0.731], ["Ge", 0.0078, 0.0329, 0.6613], ["O", 0.25, 0.1647, 0.9172], ["O", 0.8616, 0.5063, 0.459], ["O", 0.7698, 0.0863, 0.5926], ["O", 0.5969, 0.0775, 0.4383], ["Si", 0.4181, 0.1308, 0.7498], ["O", 0.1229, 0.7289, 0.6102], ["O", 0.4367, 0.5645, 0.7795], ["Ge", 0.0269, 0.433, 0.8625], ["O", 0.9924, 0.1471, 0.7774], ["O", 0.4854, 0.9624, 0.5034], ["O", 0.7075, 0.8614, 0.94], ["O", 0.4863, 0.6385, 0.7032], ["O", 0.6636, 0.8198, 0.8647], ["O", 0.8731, 0.7485, 0.5807], ["O", 0.6496, 0.5913, 0.4407], ["Si", 0.0297, 0.2753, 0.5608], ["O", 0.5312, 0.2656, 0.4794], ["Ge", 0.7593, 0.6601, 0.5613], ["O", 0.0176, 0.7496, 0.7313], ["Ge", 0.1213, 0.65, 0.7487], ["O", 0.1797, 0.9527, 0.5846], ["Ge", 0.8097, 0.3529, 0.9196], ["O", 0.9417, 0.3569, 0.5864], ["O", 0.014, 0.8094, 0.9212], ["O", 0.7629, 0.9512, 0.5236], ["O", 0.7568, 0.3246, 0.6277], ["O", 0.3272, 0.1658, 0.7143], ["O", 0.8514, 0.9399, 0.8853], ["O", 0.6653, 0.5112, 0.7669], ["O", 0.3225, 0.4436, 0.7188], ["O", 0.0361, 0.2947, 0.8402], ["O", 0.8976, 0.9027, 0.4474], ["O", 0.6085, 0.1383, 0.5274], ["O", 0.9381, 0.1603, 0.6452], ["Ge", 0.7217, 0.42, 0.7304], ["Si", 0.1498, 0.7912, 0.9354], ["Ge", 0.6504, 0.2127, 0.7108], ["O", 0.893, 0.9079, 0.773], ["O", 0.3212, 0.3116, 0.8521], ["O", 0.8397, 0.349, 0.9716], ["Ge", 0.5064, 0.1081, 0.482], ["O", 0.4304, 0.8733, 0.429], ["Ge", 0.3783, 0.5813, 0.7327], ["O", 0.2031, 0.1078, 0.8199], ["O", 0.0957, 0.2247, 0.9677], ["O", 0.5575, 0.1918, 0.9469], ["Ge", 0.2055, 0.0261, 0.9037], ["O", 0.7709, 0.6454, 0.5108], ["O", 0.0031, 0.9142, 0.5258], ["O", 0.1388, 0.6971, 0.9716], ["O", 0.9443, 0.0094, 0.707], ["O", 0.9331, 0.6608, 0.6555], ["Ge", 0.8896, 0.9641, 0.495], ["O", 0.5677, 0.9578, 0.5847], ["O", 0.6871, 0.5947, 0.6661], ["Si", 0.554, 0.641, 0.6615], ["O", 0.6992, 0.1272, 0.6721], ["Ge", 0.9947, 0.0098, 0.7544], ["O", 0.1645, 0.3035, 0.5731], ["O", 0.1392, 0.0752, 0.4334], ["O", 0.2806, 0.2355, 0.6388], ["O", 0.7768, 0.2556, 0.4759], ["O", 0.1374, 0.9513, 0.7584], ["O", 0.4955, 0.5496, 0.6314], ["O", 0.157, 0.0646, 0.6702], ["Si", 0.8005, 0.3851, 0.5866], ["O", 0.4201, 0.4978, 0.8932], ["O", 0.3972, 0.8301, 0.9771], ["O", 0.3786, 0.4745, 0.4401], ["O", 0.4008, 0.3495, 0.5827], ["O", 0.6541, 0.8227, 0.4654], ["O", 0.2146, 0.3941, 0.9289], ["O", 0.5623, 0.7763, 0.6464], ["O", 0.5468, 0.4445, 0.9641], ["Si", 0.3157, 0.8314, 0.8656], ["Si", 0.9794, 0.6678, 0.8213], ["Si", 0.9803, 0.8825, 0.8817], ["O", 0.6533, 0.4508, 0.4992], ["O", 0.3299, 0.2921, 0.9801], ["Si", 0.2286, 0.1852, 0.6796], ["O", 0.4288, 0.7128, 0.4906], ["O", 0.2448, 0.7454, 0.5384], ["O", 0.9516, 0.39, 0.9048], ["Ge", 0.399, 0.5012, 0.5964], ["O", 0.3755, 0.8064, 0.6034], ["O", 0.6346, 0.0288, 0.8968], ["Si", 0.2524, 0.4708, 0.4625], ["O", 0.7364, 0.309, 0.5531], ["O", 0.5459, 0.4065, 0.8233], ["Si", 0.7376, 0.5446, 0.4774], ["O", 0.0148, 0.1337, 0.5676], ["O", 0.5991, 0.6275, 0.8295], ["O", 0.9673, 0.912, 0.6331], ["O", 0.1052, 0.6486, 0.7997], ["O", 0.5864, 0.6486, 0.9077], ["Ge", 0.0962, 0.0181, 0.5476], ["O", 0.3311, 0.9652, 0.883], ["O", 0.2649, 0.686, 0.7359], ["O", 0.2194, 0.8644, 0.4672], ["O", 0.2596, 0.4699, 0.6185], ["O", 0.5417, 0.2131, 0.8679], ["O", 0.8194, 0.5958, 0.9504], ["O", 0.3594, 0.1068, 0.4601], ["O", 0.7933, 0.7505, 0.7198], ["O", 0.5487, 0.1175, 0.732], ["Si", 0.3397, 0.6508, 0.5218], ["O", 0.7614, 0.2718, 0.7429], ["Ge", 0.1064, 0.2191, 0.8025], ["O", 0.6206, 0.7247, 0.5688], ["Ge", 0.5067, 0.8375, 0.4735], ["Ge", 0.8192, 0.6312, 0.6876], ["O", 0.1846, 0.3242, 0.7763], ["O", 0.9882, 0.7874, 0.8472], ["O", 0.2183, 0.335, 0.4684], ["Ge", 0.2881, 0.4262, 0.884], ["O", 0.6402, 0.6772, 0.9901], ["O", 0.1443, 0.5436, 0.4403], ["Si", 0.7144, 0.9143, 0.8952], ["Si", 0.5696, 0.7128, 0.8654], ["Ge", 0.4607, 0.2834, 0.8316], ["O", 0.2309, 0.7601, 0.8972], ["O", 0.189, 0.9314, 0.947], ["O", 0.167, 0.501, 0.8646], ["Ge", 0.2443, 0.9792, 0.7935], ["O", 0.2563, 0.853, 0.8228], ["O", 0.2697, 0.5422, 0.5035], ["O", 0.6929, 0.4354, 0.8991], ["O", 0.8435, 0.4979, 0.7128], ["O", 0.198, 0.0757, 0.5152], ["Si", 0.2214, 0.2639, 0.9508], ["Ge", 0.9744, 0.7628, 0.6193], ["O", 0.9894, 0.3056, 0.5164], ["O", 0.3763, 0.0062, 0.7692], ["Ge", 0.6568, 0.2984, 0.5091]]}, "definitions": "The barrier for holes is the channel's valence edge less the insulator's, and that for electrons is the insulator's conduction edge less the channel's. By our own rule, the glass's valence edge passes over one filled level for every 20 anions, which in oxides usually puts it 0.2 to 0.7 eV under the highest, and with nitrogen can put it further. Its conduction edge passes over up to as many empty levels that are spread over fewer than ten atoms.", "run_times": ["r²SCAN and HSE06 on the channel's crystal in our DFT code (8 atoms): 85 s on 16 vCPUs (Intel Xeon).", "melt, quench and vibrations of the glass with PET-MAD, 6 runs (114 atoms): 2,387 to 2,602 s each on 4 vCPUs (AMD EPYC).", "r²SCAN relaxation of the glass in our DFT code, 6 runs (114 atoms): 89 to 183 s each on 16 vCPUs (AMD EPYC).", "levels of the glass in our DFT code, once with HSE06 and twice with dielectric-dependent PBE0, 6 runs (114 atoms): 333 to 648 s each on 16 vCPUs (AMD EPYC, Intel Xeon).", "melt and quench of the insulator on the channel with PET-MAD, 10 runs (250 atoms): 552 to 1,402 s each on 16 vCPUs (AMD EPYC, Intel Xeon).", "r²SCAN relaxation of the stack in our DFT code, 10 runs (250 atoms): 183 to 665 s each on 16 vCPUs (AMD EPYC, Intel Xeon)."]}